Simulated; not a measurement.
{"formula": "YbBi2O4I", "space_group": "P4/mmm", "property": "lattice thermal conductivity", "of": {"temperature_K": 600}, "method": {"name": "the phonons' Boltzmann equation with three-phonon, four-phonon and isotope scattering but none by spins, and wave-like tunnelling between branches, on forces from r²SCAN", "program": "The DFT code, phono3py 4.13 and FourPhonon 1.3, with our own scripts for the force constants", "known_error": "In our test of r²SCAN near 300 K on 7 crystals with such strongly damped phonons, it was typically a factor of 1.4 from the measured value, and mostly too low. None of those was a metal or a magnet, or held hydrogen."}, "notes": ["The conductivity is a mean over directions, for the perfect lattice as it is at 0 K, whether or not that survives to this temperature.", "The force constants were fitted to the forces in 48 randomly displaced supercells, with Born charges found by perturbation theory with PBEsol+U, on the crystal as relaxed in that, with a U of 5.4 eV on Yb.", "The strongest bonds set the cubic forces' share, which says little of a loosely held atom.", "The carriers' medians are weighted by the heat that each mode carries, and that of the free path needn't be the product of the other two. These medians follow whichever modes still carry the heat, so more scattering can raise them.", "The carriers' speed along a direction is only its part that way, and the figures that name no direction are of the mean.", "Branches are counted from the lowest at each wavevector.", "The phonons' mesh has 1,125 wavevectors, and a listed mode's share of the heat is that of all its equivalent wavevectors together. The modes nearest Γ also stand for the longer waves that the mesh misses, so their shares, and those of the lowest frequencies, depend on the mesh. The four-phonon rates are sampled at random, so the lifetime and share of a mode that is scattered mostly that way can be far off.", "Tunnelling between branches is in the conductivity, and is left out of the shares of the heat and of the medians.", "The heat capacity and the diffusivity too are the vibrations' alone.", "Wavevectors q are in the reciprocal axes of the conventional cell.", "The vibrations are calculated without spin–orbit coupling, which can shift them with such heavy atoms.", "The remaining notes are on the crystal's structure and ground state.", "r²SCAN binds trivalent Yb too weakly, by about 0.6 eV for each Yb atom beyond its usual error, and divalent YbCl₂ by 0.4, in our tests against measurement. It also puts Yb's filled 4f levels too high, which narrows the gap of a compound of divalent Yb or closes it.", "Beside the open 4f shell of trivalent Ce, Eu or Yb, the gap in r²SCAN usually opens at the 4f levels, and was 4 to 8 times too narrow in our tests on five oxides.", "With spin–orbit coupling a gap in r²SCAN is usually too narrow, so it needn't be nearer the real one than the gap without.", "r²SCAN can choose the wrong magnetic order, or give one to a crystal that really has none."], "caution": "Some of these results are doubtful; see the notes after them.", "values": {"conductivity_W_per_m_K": 2.8, "conductivity_by_axis_W_per_m_K": {"a": 3.9, "b": 3.9, "c": 0.82}, "isotopically_pure_conductivity_W_per_m_K": 2.8, "conductivity_in_100_nm_grains_W_per_m_K": 2.4, "conductivity_by_axis_within_one_100_nm_grain_W_per_m_K": {"a": 3.3, "b": 3.3, "c": 0.62}, "frequency_below_which_heat_is_carried_in_100_nm_grains_cm-1": {"50%": 72, "90%": 319}, "percent_of_heat_by_the_lowest_three_branches_in_100_nm_grains": 49, "lattice_thermal_diffusivity_mm2_per_s": 1.3, "isochoric_heat_capacity_MJ_per_m3_K": 2.18, "heat_carriers": {"median_free_path_nm": 7.5, "median_speed_km_per_s": 1.9, "median_lifetime_ps": 4.6, "percent_of_heat_capacity_that_carries_half_the_heat": 4.1}, "heat_carriers_along_the_best_direction": {"median_speed_km_per_s": 1.7, "median_lifetime_ps": 4.2, "percent_of_heat_capacity_that_carries_half_the_heat": 3.0}, "heat_carriers_along_the_worst_direction": {"median_speed_km_per_s": 1.5, "median_lifetime_ps": 21, "percent_of_heat_capacity_that_carries_half_the_heat": 0.12}, "frequency_below_which_heat_is_carried_cm-1": {"50%": 65, "90%": 308}, "percent_of_heat_by_frequency_cm-1": {"0 to 50": 40, "50 to 100": 37, "100 to 150": 6, "150 to 200": 1, "200 to 250": 1, "250 to 300": 4, "300 to 350": 5, "350 to 400": 2, "over 400": 3}, "percent_of_heat_by_branch": {"1": 14, "2": 24, "3": 17, "4": 6, "5": 5, "6": 5, "7 to 24": 28}, "modes_that_carry_the_most_heat": [{"branch": 2, "at": "q = (1/15, 0, 0)", "equivalent_wavevectors": 4, "frequency_cm-1": 17, "speed_km_per_s": 2.9, "lifetime_ps": 70, "percent_of_heat": 3.8}, {"branch": 3, "at": "q = (1/15, 0, 0)", "equivalent_wavevectors": 4, "frequency_cm-1": 25, "speed_km_per_s": 4.2, "lifetime_ps": 20, "percent_of_heat": 2.4}, {"branch": 1, "at": "q = (1/15, 0, 1/5)", "equivalent_wavevectors": 8, "frequency_cm-1": 19, "speed_km_per_s": 2.0, "lifetime_ps": 45, "percent_of_heat": 2.3}, {"branch": 2, "at": "q = (1/15, 0, 1/5)", "equivalent_wavevectors": 8, "frequency_cm-1": 22, "speed_km_per_s": 2.5, "lifetime_ps": 21, "percent_of_heat": 1.7}, {"branch": 3, "at": "q = (1/15, 0, 1/5)", "equivalent_wavevectors": 8, "frequency_cm-1": 30, "speed_km_per_s": 3.4, "lifetime_ps": 11, "percent_of_heat": 1.7}, {"branch": 3, "at": "q = (1/15, 1/15, 0)", "equivalent_wavevectors": 4, "frequency_cm-1": 38, "speed_km_per_s": 4.2, "lifetime_ps": 15, "percent_of_heat": 1.6}, {"branch": 2, "at": "q = (2/15, 1/15, 1/5)", "equivalent_wavevectors": 16, "frequency_cm-1": 32, "speed_km_per_s": 2.4, "lifetime_ps": 14, "percent_of_heat": 1.5}, {"branch": 3, "at": "q = (1/15, 1/15, 1/5)", "equivalent_wavevectors": 8, "frequency_cm-1": 41, "speed_km_per_s": 3.8, "lifetime_ps": 8.6, "percent_of_heat": 1.5}], "heat_capacity_weighted_anharmonic_linewidth_percent_of_frequency": 6.6, "cubic_forces_at_classical_thermal_displacements_percent_of_harmonic": 22, "four_phonon_percent_of_heat_carrying_phonons_scattering": 17, "tunnelling_percent_of_conductivity": 11}, "structure": {"cell": {"a": 3.885, "c": 9.668}, "sites": [["Yb", "1a", 0, 0, 0], ["Bi", "2h", 0.5, 0.5, 0.2532], ["O", "4i", 0, 0.5, 0.1393], ["I", "1b", 0, 0, 0.5]], "relaxed_in": "r²SCAN", "starting_structure": "a measured one from the Crystallography Open Database"}, "ground_state": {"method": "r²SCAN", "program": "dft", "energy_above_hull_meV_per_atom": 0, "magnetic_order": "antiferromagnetic"}, "notes_on_the_results": {"notes": ["The forces are those of the antiferromagnetic state that was calculated, at 0 K. Its spins then have less symmetry than the crystal, so the fit averages the force constants over their domains, and misses the harmonic forces by 1.9%. Heat that the spins carry is left out, and so is their scattering of phonons. That scattering would lower the lattice's part, above all where the spins are disordered. In our test at 300 K, MnF₂, MnO and MnTe, and NiO and Fe₂O₃ with a U, came out at 0.7 to 1.4 times their measured conductivities, but Cr₂O₃ at 3.4 times.", "The conductivity would be 26% higher without four-phonon scattering, and 1% lower in the relaxation-time approximation.", "Our own correction for the longest sound waves, which phono3py's mesh samples poorly, gives 7% of the conductivity.", "The grains' walls are taken to scatter every phonon. The conductivity in grains includes 0.32 W/(m K) of tunnelling, which was calculated again with the walls' scattering added to the modes' widths. The values by axis within one grain include tunnelling.", "Tunnelling isn't calculated again for the mean values without four-phonon scattering and with one isotope of each element, but is held at 0.31 W/(m K).", "By the fitted force constants, the lowest optical mode at Γ is 58 cm⁻¹, moving the atoms mostly perpendicular to c, with 95% of its kinetic energy on Bi; and the lowest mode of the waves that double the cell, at Z, is 26 cm⁻¹, moving the atoms mostly perpendicular to c, with 64% of its kinetic energy on Bi and 27% on Yb. Under 40 cm⁻¹ the fit can be off by tens of cm⁻¹, and can hide a weak instability. A mode can be low because its atoms are heavy, so these shares needn't show which atom is held most loosely.", "At 600 K its phonons are strongly damped. Heat then also shifts their frequencies, which is left out, and can change the value by a third or more.", "The fitted force constants give no imaginary phonon.", "Its harmonic spectrum, by frozen waves, isn't settled, since shifts of the atoms by about 0.003 Å changed the energy or the moments by more than harmonic forces allow. So its stability isn't known, and the same may have spoilt the numbers here."]}, "run_times": {"this_property": ["Drawing of randomly displaced supercells: 1 s on 4 vCPUs (AMD EPYC).", "r²SCAN single point, 52 runs (spin-polarised): from 17 s (48 atoms, 2×2×2 k-mesh) to 2.5 min (80 atoms, 18 k-points) on 16 vCPUs (AMD EPYC), summing to 47 min.", "PBEsol+U single point, 4 runs (16 atoms, spin-polarised): from 15 s (18 k-points, light settings) to 22 s (36 k-points) on 4 vCPUs (AMD EPYC), summing to 71 s.", "PBEsol+U search for the lowest filling of the orbitals, 2 runs (16 atoms, 12 k-points, spin-polarised, light settings): 11 to 36 s each on 4 vCPUs (AMD EPYC).", "PBEsol+U relaxation, 2 runs (16 atoms, spin-polarised): 25 s (128 k-points, 2 steps) and 56 s (64 k-points, 6 steps) on 16 vCPUs (AMD EPYC).", "PBEsol+U single point with band energies, 6 runs (16 atoms, 128 k-points, spin-polarised): from 20 s (bands at 17 k-points) to 33 s (bands at 66 k-points) on 16 vCPUs (AMD EPYC), summing to 2.8 min.", "PBEsol+U DFPT permittivity and Born charges with their ground state (16 atoms, 80 k-points, 192-point k-mesh for the field's response in a reduced basis, spin-polarised): 6.0 min on 16 vCPUs (AMD EPYC).", "phono3py and FourPhonon, phonon Boltzmann transport with three-phonon scattering and randomly sampled four-phonon processes, after a fit of force constants to given forces (8 atoms, 1,125 three-phonon q-points): 2.4 min on 16 vCPUs (AMD EPYC).", "Together these used 16 vCPU-hours."]}}